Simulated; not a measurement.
{"step": "Ta((CH3)3CN)* → TaN* + CH3C(CH3)CH3*", "face": "ε-TaN(10-11)", "about": "Part of a network of reactions for the thermal atomic layer deposition of TaN on itself. The slab was cut from the crystal at rev-vdW-DF2's lattice (a = 5.210, c = 2.913 Å), and is 9.2 Å thick, with its lowest 58% of atoms held and N outermost. In rev-vdW-DF2 it had the lowest surface energy of 12 endings with the film's own formula, of 4 low-index faces that aren't polar, each in its smallest cell. In rev-vdW-DF2's tests of this slab with Cl, CO and an adatom, a finer k-mesh than the energies' moved an energy of adsorption by up to 0.02 eV (0.7%), a wider cell (where the site was the same) by 0.006 eV (0.3%), and more held layers by 0.03 eV (1.1%), where the percentages are of those energies' mean size. Vibrations are taken on a rigid slab, so by the reduced mass the stretch of a bond to one of its N, other than H's, can be a quarter or more too low. The film is taken to be this form of the crystal, though it may grow in another, or be amorphous.", "method": "Plane-wave PAW DFT in our DFT code. rev-vdW-DF2 made the structures and vibrations, from starts that learned potentials proposed, and r²SCAN+rVV10, optB88-vdW and RPBE are single points on those structures. optB88-vdW is close kin to rev-vdW-DF2, so their agreement shows little, and RPBE has no dispersion, so it binds large fragments too weakly. A star marks what is adsorbed. Each fragment is alone in its cell on a clean face, where a film that grows is crowded and rough. Energies are electronic, with no zero-point energy unless they say so. The slab is Ta48N48, with its lowest 56 atoms held, in a cell of 1.12 nm² by 27.5 Å, with a dipole correction. Its k-mesh is 2×2 shifted for structures and 3×3 shifted for energies, which are extrapolated from a Gaussian smearing of 0.2 eV. Each energy had a search for lower electronic states. rev-vdW-DF2's also tested for a magnet, and the other methods have spin only where it found one. Wavenumbers are with the slab held still, so by the reduced mass the stretch of a bond to one of its atoms is too low, by up to about half where that atom is much the lighter. Reactants and products are each at their lowest found, and apart, from runs that aren't among those timed here. Atoms count as bonded within 1.22 times the sum of their covalent radii plus 0.1 Å, and hollows of different stacking aren't told apart.", "search": "The learned potential PET-MAD began 18 scans and 40 guesses with the bonds half made, and refined the lowest, which it also tried at 24 other places. Another learned potential climbed from 32 copies of the lowest tops. DFT tried 4 of the lowest paths, and a lower one may exist. Moves between sites and conformers are taken to be faster than the step. One calculator jumped between all these structures, which is the likely cause of any warning on its trajectory's energy.", "known_errors": ["Against 15 barriers of small molecules on Ru, Rh, Ir and NiAl, derived from measurements (three are those of functionals that match molecular beams, one of them RPBE), the mean absolute error was 0.41 eV (46% of the mean size) in rev-vdW-DF2, 0.50 (55%) in r²SCAN+rVV10, 0.35 (39%) in optB88-vdW and 0.16 (18%) in RPBE. On average rev-vdW-DF2 put the 7 from the gas 0.56 eV (77%) too low, the 5 splittings on the surface 0.29 eV (31%) too low and the 3 recombinations 0.28 eV (22%) too high. In rev-vdW-DF2, 29 differences between them of over 0.2 eV (0.87 on average) were 58% off, and 86% had the right sign. So rev-vdW-DF2 missed our pass mark (0.2 eV and 25%, with differences under 50% off and 85% right in sign). RPBE met it. Trends between faces are barely tested. No measured case had a halogen, a precursor or a large ligand, or was on Mo or a silicide.", "In all 26 whole reactions that were checked against tabulated enthalpies (of metal halides, carbonyls and RuO₄), all four methods put the way from the gaseous precursor to the film too far uphill, by a mean 1.6 to 1.9 eV a molecule (47% to 57% of the mean size). Their spread doesn't show this error, and how it's shared among the steps is unknown.", "A random 162 steps were searched again on PET-MAD alone, about three times as hard and from another seed. In rev-vdW-DF2 its top was over 0.1 eV lower (about 14% of a typical barrier) in 24, and that much higher in 11. Only 10 of the lower ones were converged saddles that lead to the products, and those were at most 0.5 eV lower.", "As a test of the program alone, VASP made r²SCAN+rVV10 single points on the same structures for 1099 steps of smaller fragments without spin. Its barriers differed from our DFT code's by a mean 0.004 eV (0.6% of their mean size), and by at most 0.03."], "outcome": "The top is a saddle that was converged on DFT's forces, with a negative curvature along its mode. DFT relaxations from its two sides gave the structures before and after it. Those could stop at 0.05 eV/Å, so either may be a shelf and no true minimum.", "top_above_the_reactants_eV": {"rev-vdW-DF2": 1.22, "r²SCAN+rVV10": 1.36, "optB88-vdW": 1.31, "RPBE": 0.96, "range": "0.40 eV, 33% of their mean size (0.14 eV without RPBE)"}, "reaction_energy_eV": {"rev-vdW-DF2": -0.71, "r²SCAN+rVV10": -0.79, "optB88-vdW": -0.74, "RPBE": -0.64, "range": "0.15 eV, 21% of their mean size (0.08 eV without RPBE)", "signs": "agree"}, "rates": {"about": "By transition-state theory, at kT/h over the highest in free energy of the top and the two sides, with no tunnelling, diffusion or count of equivalent paths. Where two fragments meet, a constant is per site, and is to be multiplied by both coverages. The adsorbate's atoms vibrate harmonically on a rigid slab, with imaginary modes and those under 50 cm⁻¹ raised to that, which understates the entropy of what is loosely bound.", "°C": [200, 300, 400], "forward": {"rev-vdW-DF2_zero_point_change_to_the_top_eV": -0.07, "rev-vdW-DF2_prefactor_over_the_top_at_300_°C_per_s": "1.6e+13", "log10_rate_constant_per_s": {"rev-vdW-DF2": [0.9, 3.1, 4.6], "r²SCAN+rVV10": [-0.6, 1.9, 3.6], "optB88-vdW": [0.0, 2.3, 4.0], "RPBE": [3.7, 5.4, 6.6], "range": [4.3, 3.5, 3.0], "range_without_RPBE": [1.5, 1.2, 1.0]}}, "backward": {"rev-vdW-DF2_zero_point_change_to_the_top_eV": -0.01, "rev-vdW-DF2_prefactor_over_the_top_at_300_°C_per_s": "1.5e+13", "log10_rate_constant_per_s": {"rev-vdW-DF2": [-7.3, -3.7, -1.2], "r²SCAN+rVV10": [-9.6, -5.6, -2.8], "optB88-vdW": [-8.5, -4.7, -2.0], "RPBE": [-3.8, -0.8, 1.3], "range": [5.8, 4.8, 4.1], "range_without_RPBE": [2.3, 1.9, 1.6]}}}, "in_rev-vdW-DF2": {"apart": {"Ta((CH3)3CN)*": "Ta to 1 N and 4 Ta; N to 2 Ta", "TaN*": "Ta to 1 N and 4 Ta; N to 2 Ta", "CH3C(CH3)CH3*": "C to 1 Ta (×2); H to 1 Ta"}, "along_the_path": {"before": {"eV_against_the_top_on_the_structures_mesh": -1.12, "parting_C6–N15_Å": 1.46, "bonded": "Ta to 2 N and 4 Ta; N to 1 Ta"}, "top": {"eV_against_the_top_on_the_structures_mesh": 0.0, "parting_C6–N15_Å": 2.01, "bonded": "Ta to 2 N and 4 Ta; N to 1 Ta"}, "after": {"eV_against_the_top_on_the_structures_mesh": -2.21, "parting_C6–N15_Å": 3.41, "bonded": "Ta to 2 N and 4 Ta; N to 2 Ta"}}, "at_the_top": {"bonds_to_the_slab_Å": {"Ta1–N(s)": [2.04, 2.06], "Ta1–Ta(s)": [2.88, 2.89, 3.06, 3.37], "N15–Ta(s)": [2.04]}, "own_bonds_Å": {"Ta1–C6": 2.55, "C2–C6": 1.51, "C6–C7": 1.51, "Ta1–C11": 2.57, "C6–C11": 1.52, "Ta1–H14": 2.24, "Ta1–N15": 1.87}, "bader_charge_e": 0.47, "bader_charges_e": {"Ta1": 1.63, "C2": 0.01, "C6": -0.02, "C7": 0.05, "C11": -0.08, "N15": -1.16}, "work_function_eV": {"clean": 4.28, "with_it": 3.42}, "d_band_centre_of_the_bonded_atoms_when_clean_eV": 0.95, "largest_move_of_a_slab_atom_Å": 0.18, "wavenumbers_cm-1": "347i 50 68 87 103 135 165 185 233 235 270 302 307 352 383 403 518 756 793 924 941 950 976 994 1084 1182 1220 1333 1350 1364 1376 1411 1425 1434 1448 1503 2551 2860 2872 2896 2955 2970 2994 2996 3033", "structure_Å": "Ta1 0.00 0.00 1.00; C2 1.30 2.25 2.99; H3 1.47 2.69 3.99; H4 2.12 2.59 2.34; H5 0.36 2.67 2.58; C6 1.28 0.74 3.08; C7 2.48 0.20 3.82; H8 3.41 0.56 3.38; H9 2.50 -0.90 3.81; H10 2.43 0.53 4.87; C11 -0.02 0.12 3.57; H12 -0.88 0.81 3.48; H13 0.04 -0.22 4.62; H14 -0.27 -0.86 3.05; N15 1.79 -0.29 1.43; Ta(s) -1.72 0.22 -1.29; Ta(s) 0.25 -2.41 -0.86; Ta(s) 0.25 2.80 -0.86; N(s) 0.35 0.74 -0.87; Ta(s) 2.51 0.15 -0.43; N(s) -1.28 -1.38 0.17"}}, "run_times": ["a search for a fragment's poses with the learned potential PET-MAD (111 atoms): 1,098 s on 16 vCPUs (Intel Xeon).", "a search for a step's saddles with the learned potential PET-MAD (111 atoms): 1,669 s on 16 vCPUs (Intel Xeon).", "rev-vdW-DF2 search for a saddle and its ends in our DFT code, with the learned potential PET-MAD choosing the steps, 2 runs (111 atoms): 2,900 to 4,029 s each on 16 vCPUs (Intel Xeon).", "rev-vdW-DF2 relaxation of a slab in our DFT code (96 atoms): 72 s on 16 vCPUs (AMD EPYC).", "rev-vdW-DF2 single point on a slab in our DFT code, with a search for lower electronic states, 3 runs (96 to 111 atoms): 88 to 710 s each on 16 vCPUs (AMD EPYC, Intel Xeon).", "r²SCAN+rVV10 single point on a slab in our DFT code, with a search for lower electronic states, 2 runs (96 to 111 atoms): 280 to 776 s each on 16 vCPUs (AMD EPYC, Intel Xeon).", "optB88-vdW single point on a slab in our DFT code, with a search for lower electronic states, 2 runs (96 to 111 atoms): 127 to 494 s each on 16 vCPUs (Intel Xeon).", "RPBE single point on a slab in our DFT code, with a search for lower electronic states, 2 runs (96 to 111 atoms): 93 to 103 s each on 16 vCPUs (AMD EPYC, Intel Xeon).", "searches for saddles and their ends with a learned potential, and not DFT (111 atoms): 24 s on one shared H100.", "rev-vdW-DF2 force constants of an adsorbate by finite differences in our DFT code, 3 runs (111 atoms): 934 to 984 s each on 16 vCPUs (AMD EPYC)."]}